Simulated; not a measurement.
{"formula": "Ba8Bi4O17", "space_group": "Cm", "property": "effective masses", "method": {"name": "r²SCAN without spin–orbit coupling or phonons, as the bare bands' conductivity masses, averaged over each edge's carriers at 300 K", "program": "The DFT code and BoltzTraP2 26.3.1", "known_error": "In our tests against HSE06 with spin–orbit coupling, r²SCAN's mean masses were 8% off for the electrons of 12 semiconductors and 13% off for the holes of nine, which were mostly too light."}, "notes": ["A carrier's mass is the harmonic mean over directions.", "The distance to the next band is the least at one k-point, among the states within 0.1 eV of the edge.", "Spin–orbit coupling on its heavy atoms can change the masses markedly.", "Coordinates of k are in the reciprocal axes of the conventional cell.", "The remaining notes are on the crystal's structure and ground state.", "The gap in r²SCAN is typically 20 to 30% too narrow, by our tests."], "values": {"electron_mass_mₑ": 1.7, "electron_masses_by_direction_mₑ": {"at 5° from c": 0.77, "along b": 3.3, "at 5° from the normal to the bc plane": 7.7}, "electron_density_of_states_mass_mₑ": 2.3, "effective_density_of_conduction_states_at_300_K_per_cm3": 8.6e+19, "conduction_bottom_at": "zone-boundary point k = (0, 0, 0.5)", "distance_to_the_next_conduction_band_eV": 0.66, "hole_mass_mₑ": 1.4, "hole_masses_by_direction_mₑ": {"at 2° from c": 0.78, "along b": 1.3, "at 2° from the normal to the bc plane": 9.9}, "hole_density_of_states_mass_mₑ": 1.6, "effective_density_of_valence_states_at_300_K_per_cm3": 5.1e+19, "valence_top_at": "zone-boundary point k = (0, 0, 0.5)", "distance_to_the_next_valence_band_eV": 0.76}, "structure": {"cell": {"a": 19.806, "b": 8.801, "c": 6.284, "beta": 107.25}, "sites": [["Ba", "2a", 0, 0, 0], ["Ba", "2a", 0.3643, 0, 0.3025], ["Ba", "4b", 0.0205, 0.2381, 0.5123], ["Ba", "4b", 0.1906, 0.2364, 0.1719], ["Ba", "4b", 0.3287, 0.2563, 0.7841], ["Bi", "2a", 0.1789, 0, 0.654], ["Bi", "2a", 0.514, 0, 0.0137], ["Bi", "2a", 0.6747, 0, 0.6546], ["Bi", "2a", 0.8414, 0, 0.3322], ["O", "2a", 0.0905, 0, 0.7785], ["O", "2a", 0.1115, 0, 0.3263], ["O", "2a", 0.25, 0, 0.9777], ["O", "2a", 0.2663, 0, 0.5262], ["O", "2a", 0.459, 0, 0.6763], ["O", "2a", 0.5704, 0, 0.3655], ["O", "2a", 0.6081, 0, 0.94], ["O", "2a", 0.7398, 0, 0.4317], ["O", "2a", 0.7791, 0, 0.9841], ["O", "2a", 0.8899, 0, 0.6787], ["O", "2a", 0.9431, 0, 0.3055], ["O", "4b", 0.1758, 0.2428, 0.6555], ["O", "4b", 0.331, 0.2674, 0.3357], ["O", "4b", 0.4657, 0.1975, 0.0676]], "relaxed_in": "r²SCAN", "starting_structure": "a calculated one from the Alexandria database"}, "ground_state": {"method": "r²SCAN", "program": "dft", "energy_above_hull_meV_per_atom": 10, "magnetic_order": "none"}, "run_times": {"this_property": ["r²SCAN single point with band energies, 5 runs (29 atoms, 24 k-points): from 25 s (bands at 33 k-points) to 2.7 min (bands at 320 k-points) on 16 vCPUs (AMD EPYC), summing to 9.6 min.", "BoltzTraP2, band interpolation and Boltzmann transport (29 atoms, 2 bands, 475 irreducible k-points): 3 s on 4 vCPUs (AMD EPYC).", "Together these used 2.6 vCPU-hours."]}}